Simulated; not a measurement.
{"formula": "AlPO4", "space_group": "P3_121", "property": "point defect", "of": {"defect": "S on O's site", "site": ["O", "6c", 0.1557, 0.7413, 0.7833]}, "method": {"name": "r²SCAN supercell at one k-point, searched from several starting structures in PBEsol, corrected for its size, and set against HSE06's band edges", "program": "VASP 6.6.1, with our DFT code for the band edges and the permittivity, and pydefect 0.10.1 for the correction"}, "notes": ["An electron that might trap itself beside it wasn't sought. Only the nearest neighbours are listed, so longer bonds may be left out.", "The remaining notes are on the crystal's structure and ground state.", "The gap in r²SCAN is typically 20 to 30% too narrow, by our tests."], "caution": "Some of these results are doubtful; see the notes after them.", "values": {"stable_charges": null, "transition_levels": null, "formation_energy_with_fermi_level_at_valence_band_top_eV": null, "formation_energy_with_fermi_level_in_mid_gap_eV": null}, "structure": {"cell": {"a": 4.952, "c": 10.972}, "sites": [["Al", "3a", 0.4658, 0, "1/3"], ["P", "3b", 0.4659, 0, "5/6"], ["O", "6c", 0.1229, 0.7069, 0.2694], ["O", "6c", 0.1557, 0.7413, 0.7833]], "relaxed_in": "r²SCAN", "starting_structure": "a measured one from the Crystallography Open Database"}, "ground_state": {"method": "r²SCAN", "program": "our DFT code", "energy_above_hull_meV_per_atom": 0, "magnetic_order": "none"}, "notes_on_the_results": {"notes": ["Charges from +2 to −2 were calculated, in a supercell of 72 atoms whose images lie 9.9 Å apart. There, at one mean-value k-point, away from Γ, VASP relaxed 19 defect structures with PBEsol, and then, with r²SCAN, the best at each charge that the defect held. A relaxation stops, often at its first step in the second functional, once it is predicted to gain under 4 meV more in the first or 8 meV in the second, and that gain is counted. One that runs out of steps may have up to 50 meV left. The size correction (after Kumagai and Oba) uses a static permittivity of 4.5. Of two sites it is on the one that is lowest at a charge of 0, by 0.08 eV in PBEsol. Its other charges were started only there, and on another site its levels may differ.", "The band edges are HSE06's, by our DFT code, 7.7 eV apart. Aligned by the mean electrostatic potential, HSE06's valence-band top lies 0.88 eV below r²SCAN's, and its conduction-band bottom 0.31 eV above r²SCAN's, whose gap is 6.53 eV with the supercell's settings. Unless it is said below, a deep level stays put while those edges move, so its depth changes by that edge's shift.", "The defect's levels aren't settled, since at a charge of −2 the whole cell rearranged. Started from the same rearrangement, the perfect supercell gains nothing that matters in PBEsol, so the rearrangement is the defect's own, and reaches too far for this cell.", "The study goes on without counting those runs of the defect, so none of the numbers below is settled. As the Fermi level rises through the gap, the defect's charge goes from +1 to 0, then −2. (+1/0) lies 1.66 eV above the valence-band top and 6.05 eV below the conduction-band bottom. (0/−2) lies 7.15 eV above the valence-band top and 0.56 eV below the conduction-band bottom. It takes more than one electron at once (negative U), and there the charge −1 lies 0.42 eV higher.", "At a charge of 0, it has 1 P at 2.00 Å and 1 Al at 2.21 Å, where O had 1 P at 1.53 Å and 1 Al at 1.74 Å, and lies 0.6 Å off the site. At a charge of +1, with one unpaired electron and 73% of the atoms' spin on one S, it has 1 P at 2.09 Å and 1 Al at 2.34 Å, where O had 1 P at 1.53 Å and 1 Al at 1.74 Å, and lies 0.6 Å off the site. At a charge of −2, it has 2 Al at 2.14 to 2.41 Å, where O had 1 P at 1.53 Å and 1 Al at 1.74 Å (of which 1 P is now 2.93 Å away), and lies 1.4 Å off the site, and one O atom has moved 0.8 Å away from the defect's site.", "Formation energy, not settled: 0.79 eV with the Fermi level in mid-gap (−0.87 eV at the valence-band top and −0.32 eV at the conduction-band bottom), under the conditions of growth that favour the defect most, with chemical potentials, counted from the elements at 0 K, of −0.02 eV for S and −3.26 eV for O, in equilibrium with solid AlPS₄ from the Materials Project. Where the energy is below zero, the defect would form until it had moved the Fermi level.", "At a charge of +1 the defect can capture an electron from the conduction-band bottom, which frees 6.05 eV. Its luminescence isn't settled, since its levels aren't, so these numbers are only for information. The atoms then move, by 1.9 amu^½ Å in mass-weighted distance, and give 1.14 eV to phonons, so the emission peaks at 4.91 eV. Of that relaxation, 0.40 eV is the correction for the cell's size, mostly for the ions' polarisation beyond it. The motion and its forces are only those within the cell. By the forces that set off that motion, the phonons' mean energy is 81 meV, and so the Huang–Rhys factor is 14. That makes the band 0.72 eV wide at half its height in the cold, and 0.75 eV at 300 K. The two states' parabolas cross 5.3 eV up, which is the classical barrier to capture without light. Any error in HSE06's gap passes into these energies.", "At a charge of −2 at least one starting structure didn't settle, or rearranged the whole cell, and is left out.", "These further numbers aren't settled. Another state at a charge of −2 isn't counted, since the whole cell rearranged. If it is counted, then by r²SCAN's own states, at +2, +1, 0, −1 and −2, (0/−2) lies 0.84 eV below the conduction-band bottom."], "on_the_method": {"known_error": "This sort of defect wasn't checked systematically, but donors' levels deeper than 0.1 eV were 0.4 eV from measured ones on average, and anion vacancies' 0.6 eV; formation energies were 0.5 eV off for Schottky and Frenkel pairs, nearly all in halides, and a like calculation of neutral oxygen vacancies was 0.8 eV off."}}, "run_times": {"this_property": ["Our DFT code, r²SCAN single point (18 atoms, 75 k-points): 11 s on 4 vCPUs (AMD EPYC).", "Our DFT code, HSE06 single point with band energies (18 atoms, 36 k-points, bands at 1 k-point): 36 s on 16 vCPUs (AMD EPYC).", "Our DFT code, r²SCAN single point with band energies (18 atoms, 108 k-points, bands at 4 k-points): 8 s on 4 vCPUs (AMD EPYC).", "Our DFT code, r²SCAN DFPT Γ-point phonons, permittivity and Born charges with their ground state (18 atoms, 75 k-points, further k-points of its own for the field's response): 34 s on 16 vCPUs (AMD EPYC).", "pydefect, finite-size charge corrections, 20 runs: 2 to 3 s each on 4 vCPUs (AMD EPYC), summing to 41 s.", "Its runs, timed or not, include those on the perfect crystal, and any on an element, but not those behind its hull of competing phases."]}}